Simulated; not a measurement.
{"material": "amorphous SiO₂/largely crystalline HfO₂ with an oxide layer of 50% Ge and 50% Lu", "family": "dipole layers between amorphous silica and largely crystalline hafnia", "design": {"dopant": "Ge", "codopant": "Lu", "share": 50}, "added_cations_1e14_per_cm2": {"Ge": 3.63, "Lu": 3.63}, "method": "Learned potentials made this structure. NEP89 quenched the two films, and PET-MAD relaxed them, and then, with every mass set to 25 u, melted the middle of the stack at 5000 K, held it at 3200 K for 4.5 ps, cooled it to 1400 K in 9 ps and then to 100 K, and relaxed it. r²SCAN at 500 eV (PAW, Γ point, dipole correction) then relaxed it for up to 12 steps, towards 0.12 eV/Å. Atoms tagged 0 stayed where the potentials put them, and those tagged 2 moved as one body. The undoped stacks' and crystalline oxides' values were calculated beforehand in the DFT code, with the same PAW files. A threshold shift is the vacuum step of a blank, which is the same stack with a layer of HfO₂, less this stack's.", "check_against_measurements": "This method missed its check: for six elements, differences between mean shifts were 0.32 V off, where 0.25 was allowed and predicting no change gives 0.44. That supports a large change's direction, and not its size. The other quantities are unchecked. No measured shift was compared for Ge. No measured shift was compared for Lu.", "limits": "There is no silicon channel, gate metal or fixed charge, and the layer was put at the interface by hand. The potentials have no explicit long-range electrostatics. PET-MAD's energies favour large dipoles more than r²SCAN's do, so it probably exaggerates differences between layers. The slab's free faces can set its gap. The melt's height is fixed by an assumed volume for each oxide, which the added thickness mostly repeats.", "note": "This is one small glass. Its step scatters from glass to glass by 0.6 to 1.2 V, depending on the layer, so only the mean of many is a prediction. A state's shares are as the DFT code divides it among the atoms, and another division would give other shares.", "zero_of_the_shifts": "The blank only adds HfO₂ to HfO₂, which should shift nothing, yet its vacuum step lies 0.26 ± 0.05 V from that of the stack with no layer, for an unknown cause. So the zero of these shifts is unsure by about that much, and those from the blank were mostly more negative than the measured ones. This layer's mean shift is negative from the blank and positive from the stack with no layer, so the calculation doesn't show which way it moves a threshold.", "threshold_shift_of_all_cells_V": {"mean": -0.124, "standard_error": 0.075, "cells": 124, "mean_from_the_stack_with_no_layer": 0.142}, "r2SCAN": {"vacuum_step_hafnia_less_silica_eV": -1.996, "slab_gap_eV": 4.105, "highest_filled_state_shares": {"O": 0.92, "Si": 0.01, "Hf": 0.01, "Lu": 0.04, "Ge": 0.02}, "lowest_empty_state_shares": {"O": 0.4, "Si": 0.0, "Hf": 0.6, "Lu": 0.0, "Ge": 0.0}, "threshold_shift_V": 0.614, "largest_force_left_eV_per_angstrom": 0.051, "dopants": {"Ge": {"effective_coordination_number": 3.97, "oxygen_bond_angstrom": 1.743, "share_of_its_oxygens_on_Si": 0.6, "share_of_its_oxygens_on_Hf": 0.27}, "Lu": {"effective_coordination_number": 6.04, "oxygen_bond_angstrom": 2.256, "share_of_its_oxygens_on_Si": 0.45, "share_of_its_oxygens_on_Hf": 0.64}}, "Si_O_Si_bridges": 39, "oxygens_on_one_Si": 18, "O_O_bonds": 0}, "structure_from_the_learned_potentials": {"cell_angstrom": [10.5, 10.5, 29.0], "elements": "O O O O O O O O Si O Si O O O Si O Si O O Si O Si O O Si Si Si O O O Si O O O Si O Si O O O Si O O O O O O O O Si Si Si Si O Si O O O O Si O O Si O Si O Si O O O Si Si Hf O O Hf Hf O O O O Hf O O O O O Hf O Hf O O O O Hf O O Hf O Hf O Hf O O O O O O Hf O O O O Hf Hf Hf O Hf O O Hf O O O Hf O Hf O O O Hf Hf O O Hf O Hf O O O Hf O Hf O O O Lu O Ge Ge O Lu Lu O O Ge O Ge O O O O O O Lu O", "tags": "0010101011011011001010000001111001010101011010001010001011110011101010112121222212122121111211212112121222112222121121221121221221221121111212111111111111111111111111", "positions_angstrom": [[5.346, 7.885, 5.647], [6.791, 5.822, 6.048], [4.784, 1.474, 12.33], [0.037, 2.566, 6.863], [5.855, 6.117, 12.099], [3.437, 4.273, 8.282], [8.181, 4.741, 12.518], [1.665, 0.792, 5.895], [2.592, 7.652, 10.647], [6.688, 1.672, 10.271], [1.586, 2.216, 6.657], [7.302, 5.119, 10.06], [1.46, 9.281, 14.298], [2.336, 8.826, 7.394], [8.014, 0.952, 9.64], [1.538, 3.132, 9.976], [7.77, 0.373, 6.496], [4.191, 5.452, 6.024], [5.864, 3.649, 11.66], [1.474, 7.513, 7.87], [3.497, 9.472, 12.847], [8.383, 5.905, 6.317], [7.542, 0.557, 8.091], [5.347, 9.317, 7.844], [9.937, 8.491, 6.107], [5.214, 8.133, 8.958], [2.143, 9.734, 6.032], [6.838, 5.019, 14.623], [6.189, 9.72, 12.415], [3.884, 8.301, 9.892], [8.826, 0.4, 15.05], [5.153, 6.782, 8.043], [8.458, 3.424, 8.183], [1.216, 0.548, 12.332], [2.932, 2.97, 9.097], [1.607, 8.6, 11.538], [5.375, 6.476, 6.446], [4.613, 10.355, 14.983], [8.534, 5.994, 7.942], [9.038, 9.22, 14.799], [9.028, 3.075, 6.685], [8.156, 10.1, 10.546], [9.849, 4.488, 9.926], [8.937, 9.77, 6.197], [9.059, 6.537, 14.244], [9.098, 7.178, 5.571], [3.725, 9.862, 5.591], [1.899, 6.135, 7.09], [9.447, 1.778, 9.856], [8.52, 4.809, 9.053], [7.19, 9.046, 11.321], [2.922, 4.879, 6.851], [5.168, 9.394, 6.215], [10.449, 7.977, 7.562], [1.548, 5.866, 16.669], [0.84, 8.941, 5.328], [6.423, 8.251, 10.088], [10.402, 2.972, 11.99], [10.012, 0.704, 16.136], [10.45, 3.03, 10.38], [6.382, 10.398, 5.782], [2.355, 1.893, 8.044], [8.259, 7.958, 13.978], [4.16, 2.441, 9.987], [5.386, 2.255, 11.037], [8.192, 1.866, 5.988], [1.857, 9.641, 12.763], [2.261, 3.598, 6.059], [1.645, 7.16, 9.431], [8.988, 4.465, 5.833], [8.398, 5.021, 14.118], [6.845, 4.914, 11.602], [3.881, 2.435, 23.247], [3.631, 1.253, 19.088], [2.592, 4.188, 23.617], [7.078, 0.639, 17.827], [1.215, 4.187, 22.147], [0.093, 9.437, 21.85], [7.873, 5.93, 21.656], [7.868, 9.432, 21.656], [3.707, 4.398, 13.401], [3.878, 9.435, 23.247], [1.267, 4.347, 20.101], [5.346, 5.936, 21.849], [5.032, 7.685, 23.668], [0.069, 2.563, 18.622], [2.619, 9.435, 21.664], [5.881, 6.455, 15.774], [9.071, 7.05, 19.24], [1.978, 2.489, 19.328], [7.493, 9.129, 17.99], [7.837, 7.684, 23.608], [5.226, 10.238, 17.684], [2.034, 4.646, 15.714], [1.215, 7.688, 22.148], [0.108, 5.317, 17.236], [2.587, 0.685, 23.618], [1.924, 9.375, 19.263], [3.657, 8.242, 19.443], [3.883, 5.935, 23.245], [7.143, 5.59, 17.286], [6.466, 4.187, 22.142], [7.985, 2.593, 17.864], [10.278, 7.688, 23.672], [5.034, 4.186, 23.669], [2.589, 7.688, 23.62], [5.257, 6.245, 18.978], [2.211, 2.354, 17.317], [9.126, 9.435, 23.239], [2.623, 5.939, 21.663], [0.096, 2.438, 21.851], [5.342, 9.438, 21.852], [3.7, 3.934, 19.592], [9.128, 2.436, 23.24], [3.792, 1.091, 16.88], [8.71, 9.033, 19.553], [5.029, 0.687, 23.671], [5.159, 2.515, 19.532], [7.836, 0.688, 23.604], [10.276, 0.686, 23.668], [3.465, 5.957, 19.69], [0.071, 9.116, 18.43], [7.839, 4.189, 23.617], [6.811, 7.817, 20.028], [6.459, 0.687, 22.139], [7.87, 2.444, 21.656], [5.4, 8.408, 18.54], [0.098, 5.938, 21.856], [10.28, 4.185, 23.67], [1.308, 0.633, 20.059], [1.213, 0.687, 22.146], [9.128, 5.934, 23.242], [7.444, 0.858, 15.772], [8.148, 8.179, 12.355], [6.462, 7.687, 22.138], [5.526, 2.258, 17.543], [7.342, 5.825, 19.318], [6.877, 7.844, 14.77], [2.424, 9.865, 17.165], [2.621, 2.433, 21.665], [0.158, 5.818, 19.233], [5.343, 2.438, 21.851], [8.886, 2.56, 19.6], [8.732, 0.522, 19.265], [4.811, 4.709, 16.12], [4.741, 7.75, 16.78], [3.362, 8.559, 15.252], [6.355, 0.951, 19.951], [4.255, 5.95, 12.812], [4.868, 0.009, 13.242], [4.307, 6.89, 14.3], [6.894, 3.596, 16.307], [0.433, 9.248, 16.292], [8.994, 3.898, 15.138], [1.082, 2.379, 14.531], [3.58, 3.963, 15.101], [1.258, 7.496, 20.057], [0.254, 1.767, 13.179], [9.151, 1.099, 13.632], [1.582, 7.333, 16.045], [3.088, 6.447, 11.619], [2.284, 5.958, 18.128], [6.525, 4.037, 20.029], [3.947, 2.3, 15.265], [0.237, 2.937, 16.358], [9.055, 4.596, 19.593]]}, "structure_after_r2SCAN": {"cell_angstrom": [10.5, 10.5, 29.0], "elements": "O O O O O O O O Si O Si O O O Si O Si O O Si O Si O O Si Si Si O O O Si O O O Si O Si O O O Si O O O O O O O O Si Si Si Si O Si O O O O Si O O Si O Si O Si O O O Si Si Hf O O Hf Hf O O O O Hf O O O O O Hf O Hf O O O O Hf O O Hf O Hf O Hf O O O O O O Hf O O O O Hf Hf Hf O Hf O O Hf O O O Hf O Hf O O O Hf Hf O O Hf O Hf O O O Hf O Hf O O O Lu O Ge Ge O Lu Lu O O Ge O Ge O O O O O O Lu O", "tags": "0010101011011011001010000001111001010101011010001010001011110011101010112121222212122121111211212112121222112222121121221121221221221121111212111111111111111111111111", "positions_angstrom": [[5.346, 7.885, 5.647], [6.791, 5.822, 6.048], [4.81, 1.435, 12.248], [0.037, 2.566, 6.863], [5.8, 6.108, 11.906], [3.437, 4.273, 8.282], [8.246, 4.836, 12.282], [1.665, 0.792, 5.895], [2.57, 7.636, 10.579], [6.715, 1.669, 10.234], [1.586, 2.216, 6.657], [7.216, 5.074, 9.936], [1.479, 9.404, 14.097], [2.336, 8.826, 7.394], [8.048, 0.965, 9.615], [1.545, 3.168, 9.957], [7.77, 0.373, 6.496], [4.191, 5.452, 6.024], [5.943, 3.601, 11.683], [1.474, 7.513, 7.87], [3.54, 9.452, 12.665], [8.383, 5.905, 6.317], [7.542, 0.557, 8.091], [5.347, 9.317, 7.844], [9.937, 8.491, 6.107], [5.214, 8.133, 8.958], [2.143, 9.734, 6.032], [6.877, 4.978, 14.332], [6.289, 9.707, 12.369], [3.878, 8.295, 9.874], [8.794, 0.373, 14.758], [5.153, 6.782, 8.043], [8.458, 3.424, 8.183], [1.32, 0.612, 12.062], [2.932, 2.97, 9.097], [1.588, 8.609, 11.427], [5.375, 6.476, 6.446], [4.622, 10.262, 14.84], [8.534, 5.994, 7.942], [9.0, 9.189, 14.597], [9.028, 3.075, 6.685], [8.213, 10.101, 10.491], [9.853, 4.531, 9.912], [8.937, 9.77, 6.197], [9.11, 6.51, 14.112], [9.098, 7.178, 5.571], [3.725, 9.862, 5.591], [1.899, 6.135, 7.09], [9.474, 1.801, 9.84], [8.52, 4.809, 9.053], [7.246, 9.032, 11.232], [2.922, 4.879, 6.851], [5.168, 9.394, 6.215], [10.449, 7.977, 7.562], [1.54, 5.818, 16.293], [0.84, 8.941, 5.328], [6.442, 8.255, 10.036], [10.418, 3.045, 11.952], [9.91, 0.686, 15.907], [10.46, 3.073, 10.342], [6.382, 10.398, 5.782], [2.355, 1.893, 8.044], [8.264, 7.892, 13.812], [4.182, 2.466, 9.969], [5.42, 2.253, 10.992], [8.192, 1.866, 5.988], [1.905, 9.704, 12.564], [2.261, 3.598, 6.059], [1.614, 7.118, 9.404], [8.988, 4.465, 5.833], [8.457, 5.01, 13.887], [6.832, 4.917, 11.489], [3.931, 2.404, 22.877], [3.669, 1.215, 18.781], [2.642, 4.157, 23.247], [7.114, 0.589, 17.497], [1.266, 4.156, 21.777], [0.144, 9.406, 21.48], [7.924, 5.899, 21.286], [7.918, 9.401, 21.286], [3.682, 4.276, 13.097], [3.928, 9.404, 22.878], [1.33, 4.339, 19.733], [5.397, 5.905, 21.479], [5.082, 7.654, 23.298], [0.091, 2.53, 18.329], [2.67, 9.404, 21.294], [5.858, 6.338, 15.528], [9.095, 7.009, 18.808], [2.015, 2.464, 18.99], [7.532, 9.089, 17.636], [7.888, 7.652, 23.238], [5.258, 10.197, 17.43], [2.037, 4.604, 15.346], [1.265, 7.657, 21.779], [0.121, 5.243, 16.886], [2.637, 0.654, 23.249], [1.972, 9.341, 18.933], [3.687, 8.186, 19.124], [3.934, 5.904, 22.875], [7.154, 5.457, 16.959], [6.517, 4.155, 21.772], [8.011, 2.554, 17.51], [10.328, 7.656, 23.302], [5.084, 4.154, 23.3], [2.64, 7.657, 23.25], [5.289, 6.197, 18.634], [2.251, 2.329, 17.005], [9.176, 9.404, 22.87], [2.674, 5.908, 21.294], [0.146, 2.406, 21.481], [5.392, 9.406, 21.482], [3.75, 3.909, 19.234], [9.178, 2.405, 22.87], [3.812, 1.014, 16.577], [8.749, 8.989, 19.198], [5.08, 0.655, 23.302], [5.187, 2.491, 19.167], [7.887, 0.657, 23.235], [10.327, 0.655, 23.299], [3.474, 5.931, 19.306], [0.104, 9.085, 18.137], [7.89, 4.157, 23.248], [6.858, 7.774, 19.674], [6.51, 0.656, 21.77], [7.92, 2.413, 21.287], [5.428, 8.372, 18.227], [0.149, 5.907, 21.486], [10.331, 4.153, 23.301], [1.346, 0.6, 19.706], [1.263, 0.656, 21.777], [9.178, 5.903, 22.873], [7.386, 0.886, 15.392], [8.191, 8.094, 12.195], [6.512, 7.656, 21.769], [5.548, 2.184, 17.194], [7.377, 5.77, 18.938], [6.868, 7.752, 14.565], [2.448, 9.797, 16.887], [2.672, 2.402, 21.295], [0.177, 5.782, 18.868], [5.394, 2.406, 21.481], [8.875, 2.524, 19.257], [8.77, 0.476, 18.905], [4.826, 4.561, 15.783], [4.754, 7.701, 16.494], [3.341, 8.475, 15.003], [6.421, 0.941, 19.592], [4.214, 5.859, 12.607], [4.916, -0.038, 13.118], [4.265, 6.77, 14.104], [6.89, 3.434, 15.896], [0.414, 9.253, 16.007], [9.027, 3.818, 14.832], [1.145, 2.226, 14.376], [3.556, 3.838, 14.79], [1.304, 7.431, 19.691], [0.314, 1.727, 12.988], [9.214, 1.0, 13.337], [1.511, 7.297, 15.687], [3.002, 6.393, 11.51], [2.323, 5.931, 17.721], [6.59, 3.98, 19.668], [3.943, 2.18, 14.937], [0.205, 2.892, 16.112], [9.101, 4.558, 19.265]]}, "run_times": ["melt and quench of 2 cells with the learned potential PET-MAD, 64 runs (166 atoms): 2,081 to 5,269 s each on 4 vCPUs (AMD EPYC, Intel Xeon).", "r²SCAN relaxation, 128 runs (166 atoms): 111 to 739 s each on 16 vCPUs (AMD EPYC, Intel Xeon).", "HSE06 single point, 4 runs (166 atoms): 415 to 2,049 s each on 16 vCPUs (AMD EPYC, Intel Xeon)."]}